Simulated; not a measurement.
{"formula": "Rb3Ce2MgS6", "space_group": "C2/m", "property": "relaxed structure and formation energy", "method": {"name": "r²SCAN+rVV10", "program": "dft", "known_error": "On compounds with a large volume per atom in our tests, it missed measured formation enthalpies by 0.06 eV per atom and volumes by 1.7% on average. Its competing phases and elements may have used any of our builds. Put on one zero, their energies agreed within 0.13 meV per atom in nine of ten, but about one magnetic run in fifty ended in another state."}, "notes": ["A learned potential took the relaxation's first steps, and DFT finished it. No distortion of lower symmetry was looked for, except any that an order of spins or orbitals brings, so the crystal may be unstable against one.", "The hull is built from a list of measured and predicted phases of these elements, in the same method. Most of those were relaxed by a learned potential and then loosely by DFT, which in a few left the potential's cell as it was.", "The states at the Fermi level are averaged over about 0.1 eV.", "A label such as Rb1 counts that element's sites, in the structure's order.", "The formation energy is relative to bcc Rb, fcc Ce, hcp Mg and orthorhombic S₈.", "Our list of phases has no other structure of this formula, so none was compared.", "r²SCAN leaves the 4f electron of trivalent Ce at the Fermi level, which can make an insulator a metal. A partly filled 4f shell has several states in r²SCAN, and a calculation can end in one that is up to 0.1 eV per atom above the lowest.", "r²SCAN+rVV10 can give a metal moments that are too large, or that the real one lacks, and can choose the wrong order.", "The moment on Ce is the spin alone, without the orbital moment, which opposes the spin and is usually larger."], "caution": "Some of these results are doubtful; see the notes after them.", "values": {"formation_energy_eV_per_atom": -1.885, "energy_above_hull_meV_per_atom": 13, "cohesive_energy_eV_per_atom": 4.51, "band_gap_eV": 0.0, "states_at_fermi_level_per_eV_per_atom": 0.88, "unenhanced_sommerfeld_coefficient_mJ_per_K2_per_mol_of_atoms": 2.07, "density_g_per_cm3": 3.82, "volume_Å3_per_atom": 27.32, "magnetic_order": "ferromagnetic", "kind_of_order_is_decided_in_this_method": false, "net_moment_μB_per_formula_unit": 1.0, "dimensions_of_bonding": 3, "is_polar": false, "nearest_neighbours_Å": {"Mg–S": 2.72, "Ce–S": 2.79, "Rb–S": 3.3}, "neighbours": {"Rb1": "6 S (4 at 3.30 and 2 at 3.35 Å) [RbS₆ octahedron, angles 75 to 105°]", "Rb2": "6 S (4 at 3.30 and 2 at 3.36 Å) [RbS₆ octahedron, angles 75 to 105°]", "Ce": "6 S at 2.79 Å [CeS₆ octahedron, angles 83 to 95°]", "Mg": "6 S (2 at 2.72 and 4 at 2.73 Å) [MgS₆ octahedron, angles 86 to 94°]", "S1": "1 Mg at 2.72 Å, 2 Ce at 2.79 Å and 3 Rb (2 at 3.30 and 1 at 3.35 Å)", "S2": "1 Mg at 2.73 Å, 2 Ce at 2.79 Å and 3 Rb (2 at 3.30 and 1 at 3.36 Å)"}, "lowest_mixture_of_other_formulas": [{"formula": "Rb2CeS3", "space_group": "C2/m", "share_of_atoms": 0.5, "formation_energy_eV_per_atom": -1.811, "structure_is_from": "Alexandria"}, {"formula": "RbCeS2", "space_group": "R-3m", "share_of_atoms": 0.333, "formation_energy_eV_per_atom": -2.128, "structure_is_from": "the Materials Project"}, {"formula": "MgS", "space_group": "Fm-3m", "share_of_atoms": 0.167, "formation_energy_eV_per_atom": -1.699, "structure_is_from": "the Materials Project"}], "energy_above_that_mixture_meV_per_atom": 13}, "structure": {"cell": {"a": 7.065, "b": 12.243, "c": 7.937, "beta": 107.26}, "sites": [["Rb", "2a", 0, 0, 0], ["Rb", "4g", 0, 0.3344, 0], ["Ce", "4h", 0, 0.1668, 0.5], ["Mg", "2d", 0, 0.5, 0.5], ["S", "4i", 0.2373, 0, 0.6912], ["S", "8j", 0.2274, 0.3369, 0.6925]], "relaxed_in": "r²SCAN+rVV10", "before_relaxation": {"source": "a calculated one from the Alexandria database", "space_group": "C2/m", "cell": {"a": 7.131, "b": 12.349, "c": 8.005, "beta": 107.24}, "sites": [["Rb", "2a", 0, 0, 0], ["Rb", "4g", 0, 0.3345, 0], ["Ce", "4h", 0, 0.1668, 0.5], ["Mg", "2d", 0, 0.5, 0.5], ["S", "4i", 0.2358, 0, 0.6899], ["S", "8j", 0.2271, 0.3363, 0.6904]]}}, "notes_on_the_results": {"notes": ["Through its 6 S, Ce shares edges with 3 Ce and 3 Mg. Through its 6 S, Mg shares edges with 6 Ce. That count leaves out Rb.", "The magnetic order is undecided, since the lowest states are too close to rank with confidence.", "The magnetic order is in doubt, since the runs that ranked the orders may have filled the orbitals differently.", "Any gap is under 0.05 eV. Its Fermi level lies less than 0.1 eV above a gap of about 1.3 eV, with 1 electron between them for every 12 atoms, and less than 0.1 eV below a gap of about 0.6 eV, with 1 hole between them for every 12 atoms."]}, "run_times": {"relaxation_and_ground_state": ["The learned potential PET-MAD, first guess at the structure, which DFT may not use (12 atoms): 11 s on 4 vCPUs (Intel Xeon).", "r²SCAN+rVV10 single point (12 atoms, 30 k-points, spin-polarised): 53 s on 4 vCPUs (Intel Xeon).", "r²SCAN+rVV10 single point, 12 runs: from 7 s (12 atoms, 180 k-points, light settings) to 3.6 min (24 atoms, 160 k-points, spin-polarised) on 16 vCPUs, summing to 10 min.", "r²SCAN+rVV10 relaxation (12 atoms, 135 k-points, spin-polarised, 4 steps): 34 s on 16 vCPUs (Intel Xeon).", "r²SCAN+rVV10 single point, 2 runs (24 atoms, 80 k-points, spin-polarised, light settings): 78 s to 3.1 min each on 16 vCPUs (Intel Xeon).", "r²SCAN+rVV10 single point (24 atoms, 160 k-points, spin-polarised): 4.9 min on 32 vCPUs (Intel Xeon).", "r²SCAN+rVV10 single point with band energies, 3 runs (12 atoms, 294 k-points, spin-polarised): from 44 s to 50 s (both of those: bands at 232 k-points) on 16 vCPUs (Intel Xeon), summing to 2.3 min.", "Together these used 7.4 vCPU-hours."]}}